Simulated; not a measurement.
{"formula": "RbPaNb2O8", "space_group": "P-3m1", "property": "relaxed structure and formation energy", "method": {"name": "r²SCAN", "program": "dft", "known_error": "On compounds of Pa to Cm in our tests, with or without rVV10, it missed over 50 measured formation enthalpies by 0.07 to 0.08 eV per atom and 147 volumes by 2.2% on average. Its competing phases and elements may have used any of our builds. Put on one zero, their energies agreed within 0.13 meV per atom in nine of ten, but about one magnetic run in fifty ended in another state."}, "notes": ["A learned potential took the relaxation's first steps, and DFT finished it. No distortion of lower symmetry was looked for, except any that an order of spins or orbitals brings, so the crystal may be unstable against one.", "The values with spin–orbit coupling rest on a further run, with no atom moved. All the others leave it out. With Pa to Cm we haven't tested the coupling's effect on the formation energy against measurement, and it can differ much between functionals and between programs.", "The hull is built from a list of measured and predicted phases of these elements, in the same method. Most of those were relaxed by a learned potential and then loosely by DFT, which in a few left the potential's cell as it was.", "In our tests the cohesive energies of 22 transition metals missed by 0.4 eV per atom on average, and a compound carries its elements' errors in proportion.", "In our tests the cohesive energies of Th to Cm missed by up to 1 eV per atom.", "A label such as O1 counts that element's sites, in the structure's order.", "The formation energy is relative to bcc Rb, tetragonal Pa, bcc Nb and O₂ molecules.", "Our list of phases has no other structure of this formula, so none was compared.", "Few compounds of Pa have been made, so a missing competing phase is likelier than usual.", "Protactinium has no stable isotope, so this crystal is radioactive.", "Where empty 5f levels set the gap, that in r²SCAN can be far narrower than a hybrid functional's, and we haven't tested it against measurement.", "With spin–orbit coupling a gap in r²SCAN is usually too narrow, so it needn't be nearer the real one than the gap without."], "values": {"formation_energy_eV_per_atom": -3.016, "energy_above_hull_meV_per_atom": 101, "cohesive_energy_eV_per_atom": 6.58, "band_gap_eV": 3.79, "gap_is_direct": false, "least_direct_gap_eV": 3.83, "density_g_per_cm3": 4.26, "volume_Å3_per_atom": 20.49, "magnetic_order": "none", "formation_energy_with_spin_orbit_eV_per_atom": -3.026, "band_gap_with_spin_orbit_eV": 3.65, "least_direct_gap_with_spin_orbit_eV": 3.7, "dimensions_of_bonding": 3, "is_polar": false, "nearest_neighbours_Å": {"Nb–O": 1.74, "Pa–O": 2.17, "Rb–O": 3.06}, "neighbours": {"Rb": "12 O (6 at 3.06 and 6 at 3.51 Å)", "Pa": "6 O at 2.17 Å [PaO₆ octahedron, angles 87 to 93°]", "Nb": "4 O (1 at 1.74 and 3 at 1.89 Å) [NbO₄ tetrahedron]", "O1": "1 Nb at 1.74 Å and 3 Rb at 3.51 Å", "O2": "1 Nb at 1.89 Å, 1 Pa at 2.17 Å and 1 Rb at 3.06 Å"}, "shortest_distances_of_other_pairs_Å": {"Rb–Pa": 3.85, "Rb–Nb": 4.0}, "lowest_mixture_of_other_formulas": [{"formula": "RbNb3O8", "space_group": "Cmcm", "share_of_atoms": 0.5, "formation_energy_eV_per_atom": -2.852, "structure_is_by_analogy": true}, {"formula": "Pa2O5", "space_group": "R-3m", "share_of_atoms": 0.292, "formation_energy_eV_per_atom": -3.848, "structure_is_from": "our own calculations"}, {"formula": "RbNbO3", "space_group": "P-1", "share_of_atoms": 0.208, "formation_energy_eV_per_atom": -2.728, "structure_is_from": "the Materials Project"}], "energy_above_that_mixture_meV_per_atom": 101}, "structure": {"cell": {"a": 6.075, "c": 7.694}, "sites": [["Rb", "1a", 0, 0, 0], ["Pa", "1b", 0, 0, 0.5], ["Nb", "2d", "1/3", "2/3", 0.2489], ["O", "2d", "1/3", "2/3", 0.0221], ["O", "6i", 0.1636, 0.8364, 0.3291]], "relaxed_in": "r²SCAN", "before_relaxation": {"source": "a calculated one from the Alexandria database", "space_group": "P-3m1", "cell": {"a": 6.156, "c": 7.925}, "sites": [["Rb", "1a", 0, 0, 0], ["Pa", "1b", 0, 0, 0.5], ["Nb", "2d", "1/3", "2/3", 0.258], ["O", "2d", "1/3", "2/3", 0.0337], ["O", "6i", 0.1629, 0.8371, 0.3347]]}}, "notes_on_the_results": {"notes": ["Through its 6 O, Pa shares corners with 6 Nb. Through its 4 O, Nb shares corners with 3 Pa. That count leaves out Rb.", "No moments survive from a start with parallel spins.", "The band gap is indirect, from M to A. The least direct gap lies at M."]}, "run_times": {"relaxation_and_ground_state": ["The learned potential PET-MAD, first guess at the structure, which DFT may not use (12 atoms): 17 s on 4 vCPUs (Intel Xeon).", "r²SCAN single point, 3 runs (12 atoms): from 8 s (36 k-points) to 19 s (144 k-points) on 4 vCPUs (Intel Xeon), summing to 40 s.", "r²SCAN relaxation (12 atoms, 36 k-points, 7 steps): 18 s on 4 vCPUs (Intel Xeon).", "r²SCAN single point with band energies, 2 runs (12 atoms, 36 k-points): 13 s (bands at 17 k-points) and 14 s (bands at 38 k-points) on 4 vCPUs (Intel Xeon).", "r²SCAN+SOC single point with band energies, 2 runs (12 atoms, 36 k-points): 8 s (bands at 9 k-points) and 11 s (with a search for the band edges over many further k-points) on 16 vCPUs (Intel Xeon).", "Together these used 12 vCPU-minutes."]}}